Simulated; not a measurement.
{"title": "InBr leaving (*P)₂(*PH)InBr, on bare InP(110) (after 1 HBr)", "sort": "desorption of a product", "process": "chemical etching, by neutral molecules or atoms in a vacuum, with no ions, light or solvent", "equation": "(*P)₂(*PH)InBr → the surface without it + InBr(g)", "notation": "A star marks an atom that is bound to the rest of the solid, a dot a dangling bond, and (g) one molecule or atom in the gas.", "surface": "bare InP(110). The surface had already been through *In + *P + HBr(g) → *In–Br + *P–H. Each earlier step gave the lowest such product that a search found, whatever its barrier.", "series": [{"series": "A surface atom desorbs with its end groups (the earlier steps: 1 × HBr on one cation; what leaves with it: Br)", "what_changes": "the surface and its site", "here": "bare InP(110); In"}, {"series": "A surface atom desorbs with its end groups (the surface: bare InP(110); the earlier steps: 1 × HX on one In; what leaves with it: X; the atom: In)", "what_changes": "the halogen X", "here": "Br"}], "method": {"slab": "The slab was cut from the bulk crystal, with 5 atomic layers and a bare, relaxed back. The lowest 2 are held. For this record DFT relaxed all but the 24 held atoms of the slab's 62 (In₃₀P₃₀HBr), in a periodic cell of 12.49 by 11.77 Å at 90° (1.47 nm²) that is 25 Å high.", "dft": "Plane-wave PAW DFT, with a cutoff of 510 eV (around which the plane waves fade out), a 2×2 mesh of k-points shifted from Γ by 0.5 and 0.5 of a step, Gaussian smearing of 0.01 eV and a dipole correction. Each gas is one molecule in a box, at the same cutoff. Structures were converged on r²SCAN+rVV10's own forces, to 0.03 eV/Å unless a doubt says otherwise, by our optimiser, in which a learned potential only chooses the next point. Each energy is then a single point with a search for lower electronic states, magnetic ones included. The values in HSE06-D3(BJ), rev-vdW-DF2, RPBE and ωB97M-V are such single points on r²SCAN+rVV10's structures, and not those methods' own minima or saddles. RPBE has no dispersion term, so can put a state that dispersion binds, as it does a large adsorbed molecule, far too high.", "search": "Paths were searched with the potential PET-MAD (PET-MAD-S 1.6, learned from r²SCAN without spin), with D3(BJ) added. From 1 choice of reacting atoms it relaxed 283 poses with the bonds half made, tried to climb from 4 of them to saddles, and drove the bonds from 30 other starts, and found 27 paths, repeats included. 2 of the lowest paths were then tried in DFT. A path, or another reaction altogether, may exist. Beside those counts, a second search from 21 new starts, with another learned potential, offered DFT two further paths. The lowest product was also sought by a second search, from new starts.", "zero_point_terms": "They are harmonic, from the vibrations of 13 atoms at and around the reacting bonds, with all the others held."}, "known_errors": ["This sort of step hasn't been checked against measurements. Where 17 saddles from the same search were set against experiments, mostly for small molecules on silicon and metals, r²SCAN+rVV10's energy from the gas was off by 0.38 eV on average (70% of their mean size), and too low in 16.", "In a random 44 steps with a whole barrier, a harder search from another seed moved that by a mean 0.04 eV (3%), and lowered no highest saddle by over 0.05 eV, but in two it found only a barrier 0.3 or 0.5 eV (5 or 48%) higher. Of eight with a partial or stray path, it lowered one by 1.05 eV (75% of those barriers' mean). Of 11 with no barrier, it gave a saddle in one. ", "Energies are electronic ones, extrapolated to no smearing, with no zero-point, thermal or entropy terms and no spin–orbit coupling. They hold for this slab and coverage, and the slab's size wasn't varied for this case.", "A surface that earlier steps prepared may not be in its lowest form. "], "reacting_bonds": {"mechanism_searched": "The reacting In atom and its Br are drawn away from every atom that holds them. They may rest on others before they desorb.", "where_the_product's_search_began": "directly", "bonds_to_break": ["In49–P43", "In49–P55", "In49–P59"]}, "outcome": "No path for this step was found, so the barrier is unknown. The search ended thus: “The search hadn't ended after 540 DFT calculations.” The product is the lowest that a separate search with the potential found, relaxed by DFT.", "values": [{"quantity": "barrier", "definition": "No path was found.", "eV": null}, {"quantity": "reaction energy", "definition": "The energy of the products apart less that of the surface before the step. It's negative where the step releases energy. The surface after is the lowest of 2 relaxed forms.", "eV": {"r²SCAN+rVV10": 2.98, "HSE06-D3(BJ)": 3.28, "rev-vdW-DF2": 2.24, "RPBE": 1.55, "ωB97M-V": 3.12}, "agreement": "The slab's 4 methods with dispersion agree on the sign, and span 1.04 eV, or 35% of r²SCAN+rVV10's value. RPBE, without dispersion, has the same sign as r²SCAN+rVV10.", "zero_point_term_to_add_eV": {"r²SCAN+rVV10": -0.05}}], "states": {"about": "All of these are r²SCAN+rVV10's, unless a key names another method. An atom's number is its place in the cell, and a bonded neighbour is any atom within about 1.3 times the sum of the covalent radii, which at a saddle can be a mere contact. Energies count from the surface before the step, with any arriving gas far away. Stiff vibrations are the harmonic ones above 1300 cm⁻¹, of the atoms around the reacting bonds alone. A slab's gap and edges are those of the whole thin slab at its k-points, surface states and underside included, so they aren't the material's own. Those points omit Γ, so they can overstate even the slab's gap, and serve only to compare states. Where a molecule has no bound empty level, its LUMO is a state of its box. The dipole is the whole cell's, and is positive where its positive end is on top.", "in_order": [{"state": "the surface before the step", "is": "a minimum", "energy_eV": 0.0, "lengths_Å": {"In49–P43": 2.55, "In49–P55": 2.63, "In49–P59": 2.52}, "stiff_vibrations_per_cm": [2399], "bonded_neighbours_Å": {"P43": "In28 2.53, In39 2.55, In37 2.55, In49 2.55", "In49": "Br61 2.52, P59 2.52, P43 2.55, P55 2.63", "P55": "H62 1.42, In51 2.54, In40 2.57, In49 2.63", "P59": "In53 2.49, In49 2.52, In38 2.54"}, "bader_charges_e": {"P43": -0.96, "In49": 1.08, "P55": -0.15, "P59": -0.81}, "gap_eV": {"r²SCAN+rVV10": 1.88, "HSE06-D3(BJ)": 2.28}, "band_edges_from_the_vacuum_eV": {"r²SCAN+rVV10": {"highest_filled": -5.92, "lowest_empty": -4.04}, "HSE06-D3(BJ)": {"highest_filled": -6.14, "lowest_empty": -3.87}}, "dipole_e_Å": -0.23}, {"state": "the surface after the step", "is": "a minimum", "stiff_vibrations_per_cm": [2332], "bonded_neighbours_Å": {"P43": "P59 2.29, In28 2.55, In37 2.58, In39 2.77", "P55": "H62 1.43, In51 2.50, In40 2.55", "P59": "P43 2.29, In53 2.58, In38 2.71"}, "bader_charges_e": {"P43": -0.69, "P55": -0.04, "P59": -0.42}, "gap_eV": {"r²SCAN+rVV10": 1.53, "HSE06-D3(BJ)": 1.95}, "band_edges_from_the_vacuum_eV": {"r²SCAN+rVV10": {"highest_filled": -5.6, "lowest_empty": -4.07}, "HSE06-D3(BJ)": {"highest_filled": -5.8, "lowest_empty": -3.85}}, "dipole_e_Å": 0.04, "other_bonds_since_the_reactants": "P43–P59 formed"}, {"state": "the leaving gas", "is": "a molecule of InBr", "bonded_neighbours_Å": {"In49": "Br61 2.56"}, "bader_charges_e": {"In49": 0.63}, "homo_lumo_gap_eV": {"r²SCAN+rVV10": 4.09, "HSE06-D3(BJ)": 4.48}}]}, "structures": {"about": "Positions in Å of the reacting groups and the atoms that hold them, with the vacuum along +z. The minima and saddles are r²SCAN+rVV10's. The slab is periodic in its plane, so two bonded atoms may be printed a cell apart.", "the surface before the step": "In28 4.14 11.77 10.41; In37 2.10 8.81 12.55; In38 2.11 14.65 12.56; In39 6.20 8.81 12.59; In40 6.22 14.77 12.41; P43 4.15 10.32 12.49; In49 3.94 11.82 14.55; In51 8.50 12.09 14.12; In53 0.03 12.20 14.18; P55 6.21 13.14 14.40; P59 2.06 13.48 14.82; Br61 4.23 10.38 16.59; H62 6.35 14.00 15.52", "the surface after the step": "In28 4.12 11.79 10.37; In37 2.04 8.80 12.47; In38 2.35 14.44 12.49; In39 6.07 9.09 12.75; In40 6.38 14.61 12.57; P43 3.80 10.68 12.65; In51 8.77 12.22 14.15; In53 0.39 11.99 13.97; P55 6.54 13.22 14.70; P59 2.95 12.30 14.04; H62 7.12 14.32 15.40"}, "run_times": ["search for the lowest product with the learned potential PET-MAD and D3(BJ), 2 runs (62 atoms): 100 to 102 s each on 16 vCPUs (AMD EPYC, Intel Xeon).", "r²SCAN+rVV10 relaxation, with the learned potential PET-MAD choosing the steps, 7 runs (60 to 62 atoms): 28 to 135 s each on 16 vCPUs (AMD EPYC, Intel Xeon).", "r²SCAN+rVV10 single point, with a search for lower electronic states, 8 runs (60 to 62 atoms): 65 to 311 s each on 16 vCPUs (AMD EPYC, Intel Xeon).", "r²SCAN+rVV10 relaxation of a molecule in the DFT code, with the learned potential PET-MAD choosing the steps, 2 runs (2 atoms): 11 to 13 s each on 8 vCPUs (AMD EPYC).", "r²SCAN+rVV10 single point of a molecule in the DFT code, with a search for lower electronic states, 2 runs (2 atoms): 13 to 19 s each on 8 vCPUs (AMD EPYC).", "relaxations with the learned potential PET-MAD and D3(BJ) (62 atoms): 55 s on 8 vCPUs (Intel Xeon).", "search for the step's paths with the learned potential PET-MAD and D3(BJ), 2 runs (62 atoms): 619 to 733 s each on 16 vCPUs (AMD EPYC, Intel Xeon).", "starts for a second search with the learned potential PET-MAD and D3(BJ), 2 runs (62 atoms): 67 to 96 s each on 8 vCPUs (AMD EPYC, Intel Xeon).", "searches for saddles and their ends with a learned potential, and not DFT, 2 runs (62 atoms): 24 to 50 s each on one shared H100.", "single points on a second search's paths with the learned potential PET-MAD and D3(BJ), 2 runs (62 atoms): 31 to 40 s each on 4 vCPUs (AMD EPYC, Intel Xeon).", "r²SCAN+rVV10 search for saddles and their ends in the DFT code, with the learned potential PET-MAD choosing the steps, 2 runs (62 atoms): 26,278 to 32,692 s each on 16 vCPUs (AMD EPYC, Intel Xeon).", "first guesses at the step's saddles with the learned potential PET-MAD and D3(BJ) (62 atoms): 112 s on 16 vCPUs (AMD EPYC).", "relaxations with a learned potential, and not DFT (60 atoms): 6 s on one shared H100.", "checks of the proposed structures with the learned potential PET-MAD and D3(BJ) (62 atoms): 16 s on 8 vCPUs (AMD EPYC).", "rev-vdW-DF2 single point of a molecule in the DFT code, with a search for lower electronic states (2 atoms): 11 s on 8 vCPUs (AMD EPYC 9755).", "RPBE single point of a molecule in the DFT code, with a search for lower electronic states (2 atoms): 7 s on 8 vCPUs (AMD EPYC 9755).", "HSE06-D3(BJ) single point of a molecule in the DFT code, with a search for lower electronic states (2 atoms): 17 s on 8 vCPUs (AMD EPYC 9755).", "ωB97M-V single point of a molecule in the DFT code, with a search for lower electronic states (2 atoms): 39 s on 8 vCPUs (AMD EPYC 9755).", "rev-vdW-DF2 single point, with a search for lower electronic states, 2 runs (60 to 62 atoms): 55 to 62 s each on 16 vCPUs (AMD EPYC).", "RPBE single point, with a search for lower electronic states, 2 runs (60 to 62 atoms): 67 to 80 s each on 16 vCPUs (Intel Xeon).", "HSE06-D3(BJ) single point, with a search for lower electronic states, 2 runs (60 to 62 atoms): 18 to 19 s each on one H100.", "ωB97M-V single point, with a search for lower electronic states, 2 runs (60 to 62 atoms): 60 to 61 s each on one H100.", "r²SCAN+rVV10 force constants by finite differences in the DFT code, 2 runs (60 to 62 atoms): 694 to 698 s each on 16 vCPUs (AMD EPYC).", "r²SCAN+rVV10 force constants by finite differences in the DFT code (2 atoms): 43 s on 8 vCPUs (AMD EPYC 9755)."]}